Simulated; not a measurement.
{"formula": "Na2C2O4", "space_group": "P2_1/c", "property": "band gap", "method": {"name": "HSE06, without phonons or spin–orbit coupling, but for the values that name the coupling", "program": "dft"}, "notes": ["Coordinates of k are in the reciprocal axes of the conventional cell."], "caution": "The crystal's structure or ground state is in some doubt; see the notes after the results.", "structure": {"cell": {"a": 3.435, "b": 5.245, "c": 10.347, "beta": 92.44}, "sites": [["Na", "4e", 0.2005, 0.0565, 0.1439], ["C", "4e", 0.3851, 0.0429, 0.4361], ["O", "4e", 0.2752, 0.2292, 0.9301], ["O", "4e", 0.3276, 0.6224, 0.8496]], "relaxed_in": "r²SCAN", "starting_structure": "a measured one from the Crystallography Open Database"}, "values": {"band_gap_eV": 5.18, "gap_type": "direct", "valence_top_at": "zone-boundary point k = (0.5, 0, 0)", "conduction_bottom_at": "zone-boundary point k = (0.5, 0, 0)", "least_direct_gap_eV": 5.18, "band_gap_with_spin_orbit_eV": 5.18}, "ground_state": {"method": "r²SCAN", "program": "dft", "energy_above_hull_meV_per_atom": 22, "band_gap_eV": 3.86, "magnetic_order": "none"}, "notes_on_the_results": {"notes": ["The valence bands are as high at Γ, to within 0.01 eV.", "Spin–orbit coupling doesn't change the gap in r²SCAN on this structure, and so is taken not to change HSE06's.", "The remaining notes are on the crystal's structure and ground state.", "Learned potentials relaxed some other structures of this formula and put them higher, and DFT didn't calculate them, so one may still be lower."], "on_the_method": {"known_error": "In our tests on crystals other than halides to which it gave 4 to 6 eV, HSE06 missed 14 measured band gaps by 0.4 eV on average, nearly always too narrow, and 28 edges of absorption by as much, either way."}}, "run_times": {"this_property": ["HSE06 single point with band energies (16 atoms, 30 k-points, bands at 9 k-points): 22 s on 16 vCPUs (AMD EPYC).", "r²SCAN+SOC single point with band energies (16 atoms, 56 k-points, with a search for the band edges over many further k-points): 10 s on 16 vCPUs (AMD EPYC).", "Together these used 8.5 vCPU-minutes.", "Of these, the runs added for a study of the band edges with spin–orbit coupling (methods run: r²SCAN+SOC) used 2.7 vCPU-minutes.", "A calculation may also rest on runs that weren't added for it."]}}